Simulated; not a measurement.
{"title": "BH₃(g) → BH₂* + H*, at the two atoms of one dimer (bare Ge and bare Ge) on otherwise Cl-covered Ge(001)-2×1", "sort": "dissociative adsorption", "process": "epitaxy on Ge from the vapour, or its doping, pretreatment or contamination", "equation": "BH₃(g) → BH₂* + H*", "surface": "Cl-covered Ge(001)-2×1: rows of dimers, eight to a cell. Each dangling bond bears Cl, except at the reacting site. The site is the two atoms of one dimer (Ge and Ge), which are bare. What it costs to uncover a site isn't counted. In the equation, * marks a group on the surface.", "molecules": ["borane"], "series": [{"series": "dissociative adsorption, as the cover of the other sites changes (reaction: BH₃(g) → BH₂* + H*; crystal: Ge; face: (001)-2×1; at the two atoms of one dimer (bare Ge and bare Ge))", "what_changes": "the cover of the other sites", "here": "Cl"}, {"series": "dissociative adsorption, as the crystal changes (reaction: BH₃(g) → BH₂* + H*; face: (001)-2×1; cover of the other sites: Cl; site: the two atoms of one dimer)", "what_changes": "the crystal", "here": "Ge, at the two atoms of one dimer (bare Ge and bare Ge)"}, {"series": "dissociative adsorption, as the reaction changes (crystal: Ge; face: (001)-2×1; cover of the other sites: Cl; at the two atoms of one dimer (bare Ge and bare Ge))", "what_changes": "the reaction", "here": "BH₃(g) → BH₂* + H*"}], "method": {"slab": "The slab has 7 atomic layers, and was built at the bulk's r²SCAN+rVV10 lattice constants. Its lowest two layers are held, as is the underside's ending of H. The top's reconstruction and cover were chosen, and weren't tested against others. For this record DFT relaxed all but the 64 held atoms of the slab's 158 (Ge₁₁₂H₃₂Cl₁₄), in a periodic cell of 16.00 by 16.00 Å at 90° (2.56 nm²) that is 25 Å high.", "dft": "Plane-wave PAW DFT in our DFT code, with a cutoff of 510 eV (around which the plane waves fade out), the single k-point (0.25, 0.25), Gaussian smearing of 0.02 eV and a dipole correction. Each gas is one molecule in a box, at the same cutoff. Structures were converged on r²SCAN+rVV10's own forces, to 0.03 eV/Å unless a doubt says otherwise, by our optimiser, in which a learned potential only chooses the next point. Each energy is then a single point with a search for lower electronic states, magnetic ones included. The values in HSE06-D3(BJ), rev-vdW-DF2 and RPBE are such single points on r²SCAN+rVV10's structures, and not those methods' own minima or saddles. RPBE has no dispersion term, so can put a state that dispersion binds, as it does a large adsorbed molecule, far too high.", "search": "Paths were searched with the potential PET-MAD (PET-MAD-S 1.6, learned from r²SCAN without spin), with D3(BJ) added. From 2 choices of reacting atoms it relaxed 103 poses with the bonds half made, tried to climb from 9 of them to saddles, and drove the bonds from 10 other starts, and found 11 paths, repeats included. 3 of the lowest paths were then tried in DFT. The record gives one that runs downhill from the gas if there is one, and otherwise the lowest, preferring those without side reactions. Each saddle has a negative curvature in DFT, and was followed down on both sides. A lower path, or another reaction altogether, may exist. Any barrier between the gas and the path's start wasn't searched for in DFT.", "clusters": "A value “on a cluster” is the slab's in HSE06-D3(BJ), plus the named method's less HSE06-D3(BJ)'s on H15BGe9, which is cut from each structure around the reacting atoms, with H on its 12 cut bonds. A gas is its own cluster. Those runs are our DFT code's, all-electron and scalar-relativistic, with the functionals in x2c-TZVPPall with added diffuse functions, and with no counterpoise correction. Whatever the cluster leaves out, such as most of a molecule's binding by dispersion, stays the hybrid's. As a test of the cut, the change from r²SCAN+rVV10 to HSE06-D3(BJ) in the reaction energy differs by 0.01 eV between cluster and slab, or 1% of that value.", "zero_point_terms": "They are harmonic, from the vibrations of 10 atoms at and around the reacting bonds, with all the others held. Each is for r²SCAN+rVV10's own states, and needn't suit a method whose value is between others.", "warnings": "The optimiser's points go through the program's interface for dynamics, which can warn of a trajectory's energy whenever the search jumps to an unrelated structure. A real change of electronic state at a given structure shows against its single point, and is then listed as a doubt."}, "known_errors": ["This sort of step missed our check against measurements. Against 3 measured activation energies of hydrides' and HCl's sticking on Si(001) and Ge(001), with zero-point terms added and the lowest of our mechanisms for each, r²SCAN+rVV10 was off by 0.33 eV on average (98% of their mean size), and too low in each. On the same structures the error was 0.26 eV (77%) in HSE06-D3(BJ), 0.21 eV (62%) in rev-vdW-DF2, 0.19 eV (57%) in RPBE. An apparent activation energy of sticking is only a rough measure of the saddle's energy from the gas.", "In 94 random steps of this kind, a second search with two to four times the tries found a path more than 0.1 eV lower, or one with no barrier, in 6, where barriers averaged 1.0 eV. Six slower ones hadn't ended, and neither search can find a mechanism that wasn't among its routes.", "On our structures, mostly of non-metals, VASP's single points repeated 133 of r²SCAN+rVV10's barriers to 0.008 eV on average (1% of their mean size), and 159 reaction energies to 0.012 eV (1%). A finer k-mesh moved such values by under 0.01 eV on average (under 1%), and by 0.17 eV at most.", "Energies are electronic ones, extrapolated to no smearing, with no zero-point, thermal or entropy terms and no spin–orbit coupling. They hold for this slab and coverage, and the slab's size wasn't varied for this case."], "doubts": ["Some of these results are doubtful; see the notes after them."], "reacting_bonds": {"site_and_mechanism": "BH₂ goes to a surface Ge atom and H to the other", "bonds_to_form": ["B159–Ge12", "H160–Ge11"], "bonds_to_break": ["B159–H160"]}, "outcome": "One saddle was found on the path.", "values": [{"quantity": "barrier", "definition": "The energy of the saddle less that of the path's start.", "eV": {"r²SCAN+rVV10": 0.06, "HSE06-D3(BJ)": 0.04, "rev-vdW-DF2": 0.15, "RPBE": 0.18, "ωB97M-V on a cluster": -0.02}, "agreement": "The slab's 3 methods with dispersion span 0.11 eV.", "zero_point_term_to_add_eV": {"r²SCAN+rVV10": -0.04}}, {"quantity": "saddle's energy from the gas", "definition": "The energy of the saddle less that of the reactants apart. It's negative where the saddle lies below the gas's level.", "eV": {"r²SCAN+rVV10": -1.43, "HSE06-D3(BJ)": -1.41, "rev-vdW-DF2": -0.98, "RPBE": -0.6, "ωB97M-V on a cluster": -1.31}, "agreement": "The slab's 3 methods with dispersion agree on the sign, and span 0.45 eV, or 31% of r²SCAN+rVV10's value. RPBE, without dispersion, has the same sign as r²SCAN+rVV10.", "zero_point_term_to_add_eV": {"r²SCAN+rVV10": 0.04}}, {"quantity": "reverse barrier", "definition": "The energy of the saddle less that of the path's end.", "eV": {"r²SCAN+rVV10": 0.28, "HSE06-D3(BJ)": 0.29, "rev-vdW-DF2": 0.36, "RPBE": 0.34, "ωB97M-V on a cluster": 0.24}, "agreement": "The slab's 3 methods with dispersion span 0.08 eV, or 29% of r²SCAN+rVV10's value.", "zero_point_term_to_add_eV": {"r²SCAN+rVV10": -0.03}}, {"quantity": "adsorption energy", "definition": "The energy of the path's start less that of the reactants apart. It's negative where the gas binds. In that state Ge12–B159 formed already, though none of the step's bonds has parted. Only places near the reacting sites were searched.", "eV": {"r²SCAN+rVV10": -1.5, "HSE06-D3(BJ)": -1.45, "rev-vdW-DF2": -1.13, "RPBE": -0.79, "ωB97M-V on a cluster": -1.28}, "agreement": "The slab's 3 methods with dispersion agree on the sign, and span 0.37 eV, or 25% of r²SCAN+rVV10's value. RPBE, without dispersion, has the same sign as r²SCAN+rVV10.", "zero_point_term_to_add_eV": {"r²SCAN+rVV10": 0.09}}, {"quantity": "reaction energy", "definition": "The energy of the path's end less that of the reactants apart. It's negative where the step releases energy. The product is the minimum in which this path ends, and may not be the lowest.", "eV": {"r²SCAN+rVV10": -1.71, "HSE06-D3(BJ)": -1.7, "rev-vdW-DF2": -1.34, "RPBE": -0.94, "ωB97M-V on a cluster": -1.55}, "agreement": "The slab's 3 methods with dispersion agree on the sign, and span 0.37 eV, or 22% of r²SCAN+rVV10's value. RPBE, without dispersion, has the same sign as r²SCAN+rVV10.", "zero_point_term_to_add_eV": {"r²SCAN+rVV10": 0.07}}], "rate_constants": {"about": "log₁₀ of rates in s⁻¹ over one saddle at one site, by harmonic transition-state theory. Each takes its method's energies, and r²SCAN+rVV10's quantum vibrations of the atoms that the zero-point terms cover, with those under 50 cm⁻¹ raised to that. The spread is that of the methods with dispersion. It isn't the whole error, since tunnelling, other paths, anharmonic motion and the other atoms' entropy are left out. None is given where a barrier is too low for the theory, or from a molecule that the method binds by under 3kT. They haven't been checked against measurements, and aren't rates of growth or etching.", "tables": [{"of": "From the path's start over the saddle. The molecule can desorb instead, so this doesn't rank gases by how readily they react.", "rates": [{"celsius": 300, "log10_per_second": {"r²SCAN+rVV10": null, "HSE06-D3(BJ)": null, "rev-vdW-DF2": 11.8, "RPBE": 11.5, "ωB97M-V on a cluster": null}}, {"celsius": 400, "log10_per_second": {"r²SCAN+rVV10": null, "HSE06-D3(BJ)": null, "rev-vdW-DF2": 12.0, "RPBE": 11.8, "ωB97M-V on a cluster": null}}, {"celsius": 500, "log10_per_second": {"r²SCAN+rVV10": null, "HSE06-D3(BJ)": null, "rev-vdW-DF2": 12.2, "RPBE": 11.9, "ωB97M-V on a cluster": null}}]}, {"of": "Backwards from the path's end over the saddle.", "rates": [{"celsius": 300, "log10_per_second": {"r²SCAN+rVV10": 10.6, "HSE06-D3(BJ)": 10.5, "rev-vdW-DF2": 9.9, "RPBE": 10.0, "ωB97M-V on a cluster": 10.9}, "spread_in_decades": 1.0}, {"celsius": 400, "log10_per_second": {"r²SCAN+rVV10": 11.0, "HSE06-D3(BJ)": 10.9, "rev-vdW-DF2": 10.3, "RPBE": 10.5, "ωB97M-V on a cluster": 11.2}, "spread_in_decades": 0.9}, {"celsius": 500, "log10_per_second": {"r²SCAN+rVV10": 11.2, "HSE06-D3(BJ)": 11.1, "rev-vdW-DF2": 10.7, "RPBE": 10.8, "ωB97M-V on a cluster": 11.5}, "spread_in_decades": 0.8}]}]}, "states": {"about": "All of these are r²SCAN+rVV10's, unless a key names another method. An atom's number is its place in the cell, and a bonded neighbour is any atom within about 1.3 times the sum of the covalent radii, which at a saddle can be a mere contact. Energies count from the surface before the step, with any arriving gas far away. An imaginary wavenumber is from DFT's curvature along a direction that the optimiser's model gave, so its size is a lower limit. Stiff vibrations are the harmonic ones above 1300 cm⁻¹, of the atoms around the reacting bonds alone. Bader's charges are left out where their basins were doubtful, and on a slab with covalent bonds between like atoms, where their signs can mislead. Löwdin's are on another scale, and are too positive by the electrons that their orbitals miss, as their mean shows. A slab's gap and edges are those of the whole thin slab at its k-points, surface states and underside included, so they aren't the material's own. Those points omit Γ, so they can overstate even the slab's gap, and serve only to compare states. Where a molecule has no bound empty level, its LUMO is a state of its box. The dipole is the whole cell's, and is positive where its positive end is on top.", "in_order": [{"state": "the surface before the step", "is": "a minimum", "bonded_neighbours_Å": {"Ge11": "Ge23 2.43, Ge27 2.44, Ge12 2.53", "Ge12": "Ge11 2.53, Ge28 2.53, Ge24 2.53"}, "loewdin_charges_e": {"Ge11": 0.26, "Ge12": 0.01, "mean of all atoms": 0.03}, "gap_eV": {"r²SCAN+rVV10": 1.1, "HSE06-D3(BJ)": 1.51}, "band_edges_from_the_vacuum_eV": {"r²SCAN+rVV10": {"highest_filled": -6.46, "lowest_empty": -5.36}, "HSE06-D3(BJ)": {"highest_filled": -6.7, "lowest_empty": -5.19}}, "dipole_e_Å": -1.9}, {"state": "the arriving gas", "is": "a molecule of BH₃", "lengths_Å": {"B159–H160": 1.19}, "stiff_vibrations_per_cm": [2560, 2691, 2692], "bonded_neighbours_Å": {"B159": "H161 1.19, H162 1.19, H160 1.19", "H160": "B159 1.19"}, "loewdin_charges_e": {"B159": 0.02, "H160": 0.06, "mean of all atoms": 0.05}, "homo_lumo_gap_eV": {"r²SCAN+rVV10": 6.27, "HSE06-D3(BJ)": 7.17}}, {"state": "the path's start", "is": "a minimum", "energy_eV": -1.5, "lengths_Å": {"B159–Ge12": 2.13, "H160–Ge11": 1.68, "B159–H160": 1.4}, "stiff_vibrations_per_cm": [1355, 1583, 2554, 2672], "bonded_neighbours_Å": {"Ge11": "H160 1.68, B159 2.33, Ge23 2.43, Ge27 2.43, Ge12 2.52", "Ge12": "B159 2.13, Ge28 2.45, Ge24 2.45, Ge11 2.52", "B159": "H161 1.19, H162 1.19, H160 1.40, Ge12 2.13, Ge11 2.33", "H160": "B159 1.40, Ge11 1.68"}, "loewdin_charges_e": {"Ge11": 0.26, "Ge12": 0.14, "B159": -0.4, "H160": 0.11, "mean of all atoms": 0.03}, "gap_eV": {"r²SCAN+rVV10": 1.75, "HSE06-D3(BJ)": 2.15}, "dipole_e_Å": -1.92, "other_bonds_since_the_reactants": "Ge11–B159 formed"}, {"state": "the saddle", "is": "a saddle", "energy_eV": -1.43, "lengths_Å": {"B159–Ge12": 2.05, "H160–Ge11": 1.58, "B159–H160": 1.82}, "angles_deg": {"H160–B159–Ge12": 108, "B159–H160–Ge11": 93}, "imaginary_wavenumber_per_cm": 360, "stiff_vibrations_per_cm": [1890, 2573, 2699], "bonded_neighbours_Å": {"Ge11": "H160 1.58, Ge27 2.43, Ge23 2.43, Ge12 2.55, B159 2.47", "Ge12": "B159 2.05, Ge28 2.44, Ge24 2.44, Ge11 2.55", "B159": "H162 1.19, H161 1.19, Ge12 2.05, Ge11 2.47", "H160": "Ge11 1.58"}, "loewdin_charges_e": {"Ge11": 0.17, "Ge12": 0.16, "B159": -0.29, "H160": 0.07, "mean of all atoms": 0.03}, "gap_eV": {"r²SCAN+rVV10": 1.77, "HSE06-D3(BJ)": 2.18}, "dipole_e_Å": -1.89}, {"state": "the path's end", "is": "a minimum", "energy_eV": -1.71, "lengths_Å": {"B159–Ge12": 1.99, "H160–Ge11": 1.54, "B159–H160": 2.97}, "stiff_vibrations_per_cm": [2048, 2518, 2609], "bonded_neighbours_Å": {"Ge11": "H160 1.54, B159 2.14, Ge23 2.44, Ge27 2.44", "Ge12": "B159 1.99, Ge24 2.43, Ge28 2.43", "B159": "H161 1.20, H162 1.20, Ge12 1.99, Ge11 2.14", "H160": "Ge11 1.54"}, "loewdin_charges_e": {"Ge11": 0.28, "Ge12": 0.45, "B159": -0.58, "H160": 0.01, "mean of all atoms": 0.03}, "gap_eV": {"r²SCAN+rVV10": 1.38, "HSE06-D3(BJ)": 1.81}, "dipole_e_Å": -1.97, "other_bonds_since_the_reactants": "Ge11–B159 formed, and Ge11–Ge12 parted"}]}, "structures": {"about": "Positions in Å of the reacting groups and the atoms that hold them, with the vacuum along +z. The slab is periodic in its plane, so two bonded atoms may be printed a cell apart. The minima and saddles are r²SCAN+rVV10's.", "the path's start": "Ge11 8.96 8.00 15.09; Ge12 11.44 8.00 15.51; Ge23 8.11 5.96 14.07; Ge24 11.88 6.05 14.10; Ge27 8.11 10.04 14.07; Ge28 11.88 9.96 14.10; B159 10.07 8.00 17.14; H160 8.72 8.00 16.76; H161 10.10 9.06 17.69; H162 10.10 6.94 17.69", "the saddle": "Ge11 8.83 8.00 15.21; Ge12 11.37 8.00 15.43; Ge23 8.12 5.98 14.07; Ge24 11.88 6.04 14.08; Ge27 8.11 10.02 14.07; Ge28 11.88 9.97 14.08; B159 10.31 8.01 17.18; H160 8.54 8.00 16.76; H161 10.18 9.07 17.71; H162 10.18 6.95 17.72", "the path's end": "Ge11 8.31 8.00 15.56; Ge12 11.44 8.00 15.39; Ge23 8.07 6.07 14.10; Ge24 11.95 6.02 14.08; Ge27 8.07 9.94 14.10; Ge28 11.95 9.98 14.08; B159 10.04 8.00 16.81; H160 7.09 8.00 16.51; H161 9.97 9.04 17.40; H162 9.97 6.95 17.39"}, "notes_on_the_results": {"doubts": ["By the path's end, Ge11–Ge12 parted too. The equation doesn't show that, and the energies include it."]}, "run_times": ["relaxations with the learned potential PET-MAD and D3(BJ) (158 atoms): 47 s on 8 vCPUs (AMD EPYC).", "r²SCAN+rVV10 relaxation in our DFT code, with the learned potential PET-MAD choosing the steps, 5 runs (158 to 162 atoms): 88 to 474 s each on 16 vCPUs (AMD EPYC).", "r²SCAN+rVV10 single point in our DFT code, with a search for lower electronic states, 8 runs (158 to 162 atoms): 208 to 721 s each on 16 vCPUs (AMD EPYC, Intel Xeon).", "search for the step's paths with the learned potential PET-MAD and D3(BJ) (162 atoms): 3,127 s on 16 vCPUs (Intel Xeon).", "r²SCAN+rVV10 relaxation of a molecule in our DFT code, with the learned potential PET-MAD choosing the steps (4 atoms): 18 s on 8 vCPUs (AMD EPYC).", "r²SCAN+rVV10 single point of a molecule in our DFT code, with a search for lower electronic states (4 atoms): 20 s on 8 vCPUs (AMD EPYC).", "r²SCAN+rVV10 search for saddles and their ends in our DFT code, with the learned potential PET-MAD choosing the steps (162 atoms): 2,344 s on 16 vCPUs (AMD EPYC).", "rev-vdW-DF2 single point of a molecule in our DFT code, with a search for lower electronic states (4 atoms): 9 s on 8 vCPUs (AMD EPYC).", "RPBE single point of a molecule in our DFT code, with a search for lower electronic states (4 atoms): 6 s on 8 vCPUs (AMD EPYC).", "HSE06-D3(BJ) single point of a molecule in our DFT code, with a search for lower electronic states (4 atoms): 12 s on 8 vCPUs (AMD EPYC).", "rev-vdW-DF2 single point in our DFT code, with a search for lower electronic states (158 atoms): 137 s on 16 vCPUs (AMD EPYC).", "RPBE single point in our DFT code, with a search for lower electronic states (158 atoms): 154 s on 16 vCPUs (AMD EPYC).", "HSE06-D3(BJ) single point in our DFT code, with a search for lower electronic states (158 atoms): 36 s on one H200.", "rev-vdW-DF2 single points on 3 structures in our DFT code, with a search for lower electronic states (162 atoms): 939 s on 16 vCPUs (AMD EPYC).", "RPBE single points on 3 structures in our DFT code, with a search for lower electronic states (162 atoms): 1,020 s on 16 vCPUs (AMD EPYC).", "HSE06-D3(BJ) single points on 3 structures in our DFT code, with a search for lower electronic states (162 atoms): 114 s on one H200.", "r²SCAN+rVV10 force constants by finite differences in our DFT code, 4 runs (158 to 162 atoms): 738 to 2,470 s each on 16 vCPUs (AMD EPYC).", "r²SCAN+rVV10 force constants by finite differences in our DFT code (4 atoms): 39 s on 8 vCPUs (AMD EPYC).", "single points of a molecule or a capped cluster in HSE06-D3(BJ), ωB97M-V, r²SCAN+rVV10, in a triple-zeta basis, in our DFT code, 2 runs (4 to 21 atoms): 3 to 55 s each on 8 vCPUs (AMD EPYC).", "single points of a molecule or a capped cluster in HSE06-D3(BJ), ωB97M-V, r²SCAN+rVV10, in a triple-zeta basis, in our DFT code, 3 runs (25 atoms): 38 to 71 s each on 16 vCPUs (AMD EPYC, Intel Xeon)."]}